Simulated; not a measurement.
{"formula": "Ag2ZnAuCl6", "space_group": "P1", "property": "relaxed structure and formation energy", "method": {"name": "r²SCAN+rVV10", "program": "dft"}, "notes": ["The values with spin–orbit coupling rest on a further run, with no atom moved and the spins started along c. All the others leave it out.", "The hull is built from a list of measured and predicted phases of these elements, in the same method. Most of those were relaxed by a learned potential and then loosely by DFT, which in a few left the potential's cell as it was.", "In our tests the cohesive energies of 22 transition metals missed by 0.4 eV per atom on average, and a compound carries its elements' errors in proportion.", "A label such as Ag1 counts that element's sites, in the structure's order.", "The formation energy is relative to fcc Ag, hcp Zn, fcc Au and Cl₂ molecules.", "Our list of phases has no other structure of this formula, so none was compared.", "Its gap is called direct or indirect in the zone of the magnetic cell, which is twice as large as the crystal's primitive cell and folds its bands.", "Without a U, the gap in r²SCAN+rVV10 of a compound with moments on an open d shell can be several times too narrow.", "r²SCAN+rVV10 can choose the wrong magnetic order, or give one to a crystal that really has none."], "caution": "Some of these results are doubtful; see the notes after them.", "values": {"formation_energy_eV_per_atom": -0.756, "energy_above_hull_meV_per_atom": 80, "cohesive_energy_eV_per_atom": 2.73, "band_gap_eV": 0.75, "gap_is_direct": false, "least_direct_gap_eV": 0.79, "density_g_per_cm3": 4.75, "volume_Å3_per_atom": 24.12, "magnetic_order": "antiferromagnetic", "kind_of_order_is_decided_in_this_method": true, "net_moment_μB_per_formula_unit": 0.0, "formation_energy_with_spin_orbit_eV_per_atom": -0.753, "band_gap_with_spin_orbit_eV": 0.73, "dimensions_of_bonding": 3, "is_polar": true, "nearest_neighbours_Å": {"Zn–Cl": 2.24, "Au–Cl": 2.41, "Ag–Cl": 2.5}, "neighbours": {"Ag1": "5 Cl at 2.50 to 2.88 Å and 1 Ag at 2.93 Å", "Ag2": "5 Cl (4 at 2.52 to 2.77 and 1 at 3.19 Å) and 1 Ag at 2.93 Å [2 more Cl at 3.68 Å]", "Zn": "4 Cl at 2.24 to 2.32 Å [ZnCl₄ tetrahedron, angles 103 to 127°]", "Au": "4 Cl at 2.41 to 2.48 Å [AuCl₄ square]", "Cl1": "1 Au at 2.45 Å and 2 Ag at 2.52 and 2.88 Å", "Cl2 and Cl4": "1 Zn at 2.25 to 2.32 Å and 1 Au at 2.41 to 2.48 Å (Zn–Cl–Au 96 to 117°)", "Cl3": "1 Au at 2.42 Å and 3 Ag (1 at 2.58, 1 at 2.71 and 1 at 2.77 Å)", "Cl5": "1 Zn at 2.29 Å and 3 Ag (1 at 2.59, 1 at 2.72 and 1 at 2.86 Å)", "Cl6": "1 Zn at 2.24 Å and 2 Ag at 2.50 and 3.19 Å"}, "shortest_distances_of_other_pairs_Å": {"Ag–Zn": 3.37, "Zn–Au": 3.53, "Ag–Au": 3.82}, "lowest_mixture_of_other_formulas": [{"formula": "AgAuCl4", "space_group": "C2/c", "share_of_atoms": 0.4, "formation_energy_eV_per_atom": -0.574, "structure_is_from": "the Materials Project"}, {"formula": "ZnCl2", "space_group": "P4_2/nmc", "share_of_atoms": 0.3, "formation_energy_eV_per_atom": -1.424, "structure_is_from": "the Materials Project"}, {"formula": "AgCl", "space_group": "Fm-3m", "share_of_atoms": 0.267, "formation_energy_eV_per_atom": -0.673, "structure_is_from": "the Materials Project"}, {"formula": "Au", "share_of_atoms": 0.033}], "energy_above_that_mixture_meV_per_atom": 80}, "structure": {"cell": {"a": 4.878, "b": 6.401, "c": 8.3, "alpha": 77.81, "beta": 82.79, "gamma": 72.65}, "sites": [["Ag", "1a", 0, 0, 0], ["Ag", "1a", 0.3379, 0.5621, 0.9309], ["Zn", "1a", 0.9886, 0.4389, 0.2996], ["Au", "1a", 0.4652, 0.1246, 0.6053], ["Cl", "1a", 0.174, 0.8617, 0.685], ["Cl", "1a", 0.4091, 0.1481, 0.3171], ["Cl", "1a", 0.4901, 0.121, 0.8954], ["Cl", "1a", 0.7239, 0.4152, 0.5419], ["Cl", "1a", 0.8418, 0.4527, 1.0449], ["Cl", "1a", 1.1376, 0.7451, 0.2684]], "relaxed_in": "r²SCAN+rVV10", "before_relaxation": {"source": "a calculated one from the Alexandria database", "space_group": "P1", "cell": {"a": 6.024, "b": 6.718, "c": 8.029, "alpha": 71.94, "beta": 78.99, "gamma": 69.93}, "sites": [["Ag", "1a", 0, 0, 0], ["Ag", "1a", 0.3523, 0.4951, 0.8008], ["Zn", "1a", 0.7629, 0.4695, 0.2134], ["Au", "1a", 0.2606, 0.1351, 0.5468], ["Cl", "1a", 0.0534, 0.8593, 0.6979], ["Cl", "1a", 0.1148, 0.1795, 0.2679], ["Cl", "1a", 0.3887, 0.0928, 0.8323], ["Cl", "1a", 0.436, 0.4404, 0.4176], ["Cl", "1a", 0.7317, 0.4398, 0.942], ["Cl", "1a", 0.7859, 0.7822, 0.2466]]}}, "notes_on_the_results": {"notes": ["DFT reaches this structure both by itself and after a learned potential has taken the relaxation's first steps. No distortion of lower symmetry was looked for, except any that an order of spins or orbitals brings, so the crystal may be unstable against one.", "The crystal's relaxation moved far from the starting structure.", "Through its 5 Cl, Ag1 shares edges with 3 Ag and 1 Au, and corners with 2 Ag (Ag–Cl–Ag 134°), 2 Zn and 1 Au. Through its 5 Cl, Ag2 shares edges with 3 Ag and 1 Zn, and corners with 2 Ag (Ag–Cl–Ag 133°), 1 Zn and 2 Au. Through its 4 Cl, Zn shares an edge with 1 Ag, and corners with 3 Ag and 2 Au. Through its 4 Cl, Au shares an edge with 1 Ag, and corners with 3 Ag and 2 Zn.", "A non-collinear magnetic order, of which none was calculated, is likely to be lower."], "on_the_method": {"known_error": "On compounds with a large volume per atom in our tests, it missed measured formation enthalpies by 0.06 eV per atom and volumes by 1.7% on average. Its competing phases and elements may have used any of our builds. Put on one zero, their energies agreed within 0.13 meV per atom in nine of ten, but about one magnetic run in fifty ended in another state."}}, "run_times": {"relaxation_and_ground_state": ["The learned potential PET-MAD, first guess at the structure, which DFT may not use (10 atoms): 19 s on 4 vCPUs (AMD EPYC).", "r²SCAN+rVV10 single point, 26 runs: from 5 s (10 atoms, 40 k-points, spin-polarised) to 29 s (20 atoms, 80 k-points, spin-polarised) on 16 vCPUs (AMD EPYC), summing to 5.3 min.", "r²SCAN+rVV10 relaxation, 3 runs (10 atoms, spin-polarised): from 8 s (48 k-points, 2 steps) to 22 s (40 k-points, 11 steps) on 16 vCPUs (AMD EPYC), summing to 47 s.", "r²SCAN+rVV10 single point with band energies, 3 runs (20 atoms, spin-polarised): from 20 s (36 k-points, bands at 15 k-points) to 83 s (80 k-points, bands at 185 k-points) on 16 vCPUs (AMD EPYC), summing to 3.0 min.", "r²SCAN+rVV10+SOC single point with band energies (20 atoms, 36 k-points, bands at 15 k-points): 49 s on 16 vCPUs (AMD EPYC).", "Together these used 2.7 vCPU-hours."]}}